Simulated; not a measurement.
{"formula": "RbCoIrS3", "space_group": "P2_1/m", "property": "band gap", "method": {"name": "HSE06, without phonons or spin–orbit coupling, but for the values that name the coupling", "program": "dft", "known_error": "In our tests on 44 magnetic insulators of 3d metals, HSE06 missed the measured gap, mostly an edge of absorption, by 0.7 eV on average, and was usually too wide."}, "notes": ["Whether the gap is direct is judged in the zone of the magnetic cell, which is twice as large as the crystal's primitive cell and folds its bands.", "HSE06 can open a false gap in a magnetic chalcogenide, pnictide or intermetallic compound of V, Cr, Fe, Co or Ni that is really a metal, or make a real gap far too wide: in one of our tests three times the measured one.", "That is with the moments along c, and is only an estimate, since a magnet's band edges may be other states in the two methods.", "The remaining notes are on the crystal's structure and ground state.", "r²SCAN's large moments can open a gap in a chalcogenide or pnictide of Fe, Co or Ni that is really a metal, as FeSe is, though a real gap may also be over twice as wide.", "r²SCAN can choose the wrong magnetic order, or give one to a crystal that really has none."], "caution": "The crystal's structure or ground state is in some doubt; see the notes after the results.", "values": {"band_gap_eV": 2.15, "gap_type": "indirect, but nearly direct", "least_direct_gap_eV": 2.16, "band_gap_with_spin_orbit_eV": 2.13}, "structure": {"cell": {"a": 8.271, "b": 3.659, "c": 9.37, "beta": 115.45}, "sites": [["Rb", "2e", 0.2399, 0.25, 0.2581], ["Co", "2e", 0.0854, 0.25, 0.6017], ["Ir", "2e", 0.6739, 0.25, 0.1537], ["S", "2e", 0.1341, 0.25, 0.8553], ["S", "2e", 0.523, 0.25, 0.8743], ["S", "2e", 0.7761, 0.25, 0.4417]], "relaxed_in": "r²SCAN", "starting_structure": "a calculated one from the Alexandria database"}, "ground_state": {"method": "r²SCAN", "program": "dft", "energy_above_hull_meV_per_atom": 20, "band_gap_eV": 0.68, "band_gap_with_spin_orbit_eV": 0.67, "magnetic_order": "antiferromagnetic"}, "notes_on_the_results": {"notes": ["The gap with spin–orbit coupling is HSE06's, less the 0.02 eV that the coupling takes from the gap in r²SCAN on this structure.", "The remaining notes are on the crystal's structure and ground state.", "In its magnetic order, a distortion strains the crystal by up to 0.9% and shifts atoms by up to 0.07 Å, which is averaged out in the structure that is given."]}, "run_times": {"this_property": ["HSE06 single point with band energies (24 atoms, 18 k-points, bands at 8 k-points, spin-polarised): 65 s on 32 vCPUs (AMD EPYC)."]}}